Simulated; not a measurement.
{"material": "amorphous SiO₂/largely crystalline HfO₂ with an oxide layer of 75% Dy and 25% Ta", "family": "dipole layers between amorphous silica and largely crystalline hafnia", "design": {"dopant": "Dy", "codopant": "Ta", "share": 25}, "added_cations_1e14_per_cm2": {"Dy": 5.44, "Ta": 1.81}, "method": "Learned potentials made this structure. NEP89 quenched the two films, and PET-MAD relaxed them, and then, with every mass set to 25 u, melted the middle of the stack at 5000 K, held it at 3200 K for 4.5 ps, cooled it to 1400 K in 9 ps and then to 100 K, and relaxed it. r²SCAN in our DFT code at 500 eV (PAW, Γ point, dipole correction) then relaxed it for up to 12 steps, towards 0.12 eV/Å. Atoms tagged 0 stayed where the potentials put them, and those tagged 2 moved as one body. The undoped stacks' and crystalline oxides' values were calculated beforehand in our DFT code, with the same PAW files. A threshold shift is the vacuum step of a blank, which is the same stack with a layer of HfO₂, less this stack's. The learned potential is poor for open 4f shells, so it melted Y in place of Dy, and only the DFT relaxation tells the two apart. There Dy is trivalent, with its 4f electrons held in the core, so their levels are left out of the gap.", "check_against_measurements": "This method missed its check: for six elements, differences between mean shifts were 0.32 V off, where 0.25 was allowed and predicting no change gives 0.44. That supports a large change's direction, and not its size. The other quantities are unchecked. Measured with Dy alone, in other stacks: about −0.25 V from a 1 nm cap, of which an unknown share reached the interface (Van Elshocht et al., Journal of Vacuum Science and Technology B 27, 209, 2009).", "limits": "There is no silicon channel, gate metal or fixed charge, and the layer was put at the interface by hand. The potentials have no explicit long-range electrostatics. PET-MAD's energies favour large dipoles more than r²SCAN's do, so it probably exaggerates differences between layers. The slab's free faces can set its gap. The melt's height is fixed by an assumed volume for each oxide, which the added thickness mostly repeats.", "note": "This is one small glass. Its step scatters from glass to glass by 0.6 to 1.2 V, depending on the layer, so only the mean of many is a prediction. A state's shares are as our DFT code divides it among the atoms, and another division would give other shares.", "caution": "Some of these results are doubtful; see the notes after them.", "zero_of_the_shifts": "The blank only adds HfO₂ to HfO₂, which should shift nothing, yet its vacuum step lies 0.26 ± 0.05 V from that of the stack with no layer, for an unknown cause. So the zero of these shifts is unsure by about that much, and those from the blank were mostly more negative than the measured ones.", "threshold_shift_of_all_cells_V": {"mean": -0.302, "standard_error": 0.072, "cells": 127, "mean_from_the_stack_with_no_layer": -0.039}, "r2SCAN": {"vacuum_step_hafnia_less_silica_eV": -1.368, "slab_gap_eV": 4.348, "highest_filled_state_shares": {"Si": 0.02, "O": 0.95, "Hf": 0.01, "Dy": 0.02, "Ta": 0.0}, "lowest_empty_state_shares": {"Si": 0.0, "O": 0.39, "Hf": 0.6, "Dy": 0.0, "Ta": 0.01}, "threshold_shift_V": -0.549, "largest_force_left_eV_per_angstrom": 0.06, "dopants": {"Dy": {"effective_coordination_number": 5.69, "oxygen_bond_angstrom": 2.294, "share_of_its_oxygens_on_Si": 0.25, "share_of_its_oxygens_on_Hf": 0.71}, "Ta": {"effective_coordination_number": 4.32, "oxygen_bond_angstrom": 1.901, "share_of_its_oxygens_on_Si": 0.22, "share_of_its_oxygens_on_Hf": 0.44}}, "Si_O_Si_bridges": 44, "oxygens_on_one_Si": 8, "O_O_bonds": 0}, "structure_from_the_learned_potentials": {"cell_angstrom": [10.5, 10.5, 29.0], "elements": "Si Si O O Si O Si O O O O O Si O O O Si O O O O Si O O Si O O O O O Si O O O O O O Si O O Si O O O Si O O O O O O Si O Si O O O Si O Si Si O Si Si Si Si Si O Si O Si O O O O Hf O Hf O O Hf O O Hf Hf Hf O Hf Hf O Hf O O O O O O O O Hf Hf O O O Hf Hf O Hf O O O O O Hf O O Hf Hf O O O Hf O O O O O Hf O O O Hf Hf O O O O Hf Hf Hf O O O O O O Dy O O O O O Dy O Ta O Dy Dy O O Ta O O O Dy Dy", "tags": "1110110010101001010011110011100110001110111001110010000001111010000001102221222211111211211112222121222122122211211222111121112111222122112121211111111111111111111111", "positions_angstrom": [[9.15, 6.818, 11.416], [10.107, 3.761, 11.673], [9.595, 7.435, 9.936], [8.092, 8.083, 7.618], [0.138, 2.52, 8.933], [7.556, 6.562, 11.101], [3.524, 4.917, 7.643], [3.116, 3.634, 6.699], [2.824, 7.96, 13.009], [4.098, 6.416, 5.152], [3.661, 6.082, 11.439], [0.769, 2.7, 5.722], [3.213, 7.38, 14.562], [2.774, 8.664, 6.121], [2.64, 6.227, 7.284], [7.34, 3.991, 10.445], [5.498, 5.743, 5.784], [0.178, 3.592, 10.156], [1.29, 6.825, 5.196], [4.812, 10.078, 5.715], [3.988, 0.648, 10.702], [4.215, 4.932, 10.458], [0.521, 3.499, 12.974], [4.349, 3.461, 11.174], [6.309, 0.128, 5.91], [5.06, 5.32, 7.29], [3.846, 8.563, 10.468], [1.705, 9.929, 10.145], [3.256, 4.633, 9.195], [6.863, 2.955, 7.353], [2.055, 2.389, 6.678], [5.24, 2.146, 9.139], [1.898, 7.861, 15.406], [10.346, 6.828, 7.537], [1.585, 2.335, 8.237], [8.13, 5.674, 8.631], [3.43, 2.894, 13.753], [7.605, 2.494, 10.839], [6.309, 1.761, 11.562], [6.619, 6.899, 5.728], [0.648, 0.411, 10.933], [10.334, 1.122, 9.698], [5.388, 7.9, 12.528], [3.594, 10.123, 8.15], [2.75, 7.057, 5.89], [9.666, 5.292, 11.706], [5.555, 5.59, 9.821], [7.769, 1.606, 9.491], [6.418, 1.572, 5.15], [9.166, 7.465, 5.296], [8.894, 2.548, 11.825], [3.431, 10.082, 6.544], [10.021, 4.987, 5.785], [7.791, 7.989, 6.01], [2.642, 0.963, 6.18], [6.151, 4.342, 5.176], [6.517, 0.387, 7.495], [3.952, 7.646, 11.819], [9.583, 7.708, 12.645], [3.288, 9.948, 9.794], [4.868, 1.996, 10.712], [9.66, 3.036, 7.706], [7.145, 5.503, 9.95], [9.029, 7.041, 8.457], [10.364, 6.546, 5.926], [6.956, 3.012, 5.72], [6.589, 1.735, 8.38], [8.534, 3.008, 5.323], [9.867, 3.431, 6.131], [1.605, 1.439, 11.777], [6.015, 7.885, 14.073], [7.341, 9.453, 5.457], [5.911, 7.452, 23.843], [8.304, 9.201, 21.836], [3.104, 0.451, 23.791], [2.782, 2.215, 19.685], [5.582, 2.202, 22.032], [9.721, 0.448, 22.322], [5.911, 0.452, 23.844], [3.054, 9.202, 21.834], [0.75, 7.173, 17.109], [9.21, 0.437, 20.223], [1.806, 7.41, 18.942], [0.108, 0.373, 18.613], [8.317, 5.76, 19.632], [7.055, 9.201, 23.421], [9.498, 7.438, 20.235], [8.202, 9.382, 16.202], [4.469, 7.451, 22.317], [4.081, 9.244, 18.147], [2.877, 9.129, 19.679], [1.589, 0.253, 19.982], [7.011, 7.325, 19.851], [5.582, 5.701, 22.031], [3.053, 2.202, 21.834], [0.662, 0.448, 23.847], [3.053, 5.704, 21.835], [6.691, 2.192, 18.398], [8.352, 3.952, 23.796], [5.581, 3.992, 18.612], [1.807, 5.698, 23.422], [5.911, 3.952, 23.845], [0.332, 9.2, 22.034], [6.532, 9.795, 19.008], [7.056, 5.7, 23.422], [1.807, 2.199, 23.422], [7.006, 4.061, 20.062], [7.056, 2.2, 23.422], [0.661, 3.949, 23.85], [3.102, 3.951, 23.79], [5.671, 3.552, 16.304], [4.09, 7.448, 20.203], [8.303, 2.202, 21.837], [5.226, 0.551, 18.101], [9.41, 10.277, 14.801], [3.103, 7.452, 23.793], [9.719, 7.449, 22.322], [4.47, 3.952, 22.318], [4.179, 0.536, 20.052], [9.668, 5.924, 17.945], [3.411, 5.804, 14.571], [2.896, 5.688, 19.654], [0.331, 5.699, 22.035], [10.13, 10.295, 12.033], [1.545, 1.806, 17.989], [7.059, 7.917, 16.805], [0.331, 2.2, 22.037], [8.162, 9.004, 19.783], [4.213, 4.006, 20.231], [9.202, 9.436, 18.041], [0.663, 7.449, 23.847], [1.808, 9.198, 23.421], [9.719, 3.949, 22.323], [1.529, 5.383, 16.796], [8.352, 7.452, 23.796], [8.353, 0.45, 23.794], [1.616, 2.626, 15.561], [2.23, 0.706, 16.279], [4.471, 0.453, 22.319], [8.234, 2.396, 19.753], [5.582, 9.202, 22.031], [4.185, 5.542, 18.106], [8.303, 5.703, 21.837], [9.689, 7.722, 15.824], [9.519, 3.954, 20.047], [7.034, 0.548, 16.574], [8.161, 0.334, 13.191], [7.012, 9.198, 14.242], [1.756, 0.334, 14.328], [9.457, 1.981, 18.178], [4.137, 2.453, 18.247], [6.91, 5.499, 18.001], [0.375, 8.871, 13.912], [4.629, 8.083, 14.996], [1.805, 2.163, 13.564], [6.786, 6.534, 14.439], [3.402, 4.127, 15.752], [5.529, 7.514, 18.286], [4.128, 0.668, 16.384], [1.745, 4.04, 19.43], [7.211, 2.465, 16.085], [7.416, 2.043, 14.33], [1.237, 9.749, 17.305], [8.591, 3.73, 16.33], [8.028, 6.024, 16.116], [0.192, 3.826, 17.725]]}, "structure_after_r2SCAN": {"cell_angstrom": [10.5, 10.5, 29.0], "elements": "Si Si O O Si O Si O O O O O Si O O O Si O O O O Si O O Si O O O O O Si O O O O O O Si O O Si O O O Si O O O O O O Si O Si O O O Si O Si Si O Si Si Si Si Si O Si O Si O O O O Hf O Hf O O Hf O O Hf Hf Hf O Hf Hf O Hf O O O O O O O O Hf Hf O O O Hf Hf O Hf O O O O O Hf O O Hf Hf O O O Hf O O O O O Hf O O O Hf Hf O O O O Hf Hf Hf O O O O O O Dy O O O O O Dy O Ta O Dy Dy O O Ta O O O Dy Dy", "tags": "1110110010101001010011110011100110001110111001110010000001111010000001102221222211111211211112222121222122122211211222111121112111222122112121211111111111111111111111", "positions_angstrom": [[9.067, 6.839, 11.371], [10.064, 3.798, 11.62], [9.581, 7.457, 9.924], [8.092, 8.083, 7.618], [0.134, 2.532, 8.913], [7.485, 6.605, 11.029], [3.524, 4.917, 7.643], [3.116, 3.634, 6.699], [2.735, 7.94, 12.876], [4.098, 6.416, 5.152], [3.549, 6.028, 11.372], [0.769, 2.7, 5.722], [3.147, 7.316, 14.399], [2.774, 8.664, 6.121], [2.64, 6.227, 7.284], [7.288, 4.013, 10.446], [5.498, 5.743, 5.784], [0.153, 3.62, 10.118], [1.29, 6.825, 5.196], [4.812, 10.078, 5.715], [3.979, 0.596, 10.696], [4.175, 4.885, 10.433], [0.505, 3.573, 12.904], [4.333, 3.422, 11.146], [6.309, 0.128, 5.91], [5.06, 5.32, 7.29], [3.756, 8.496, 10.334], [1.672, 9.931, 10.071], [3.227, 4.58, 9.171], [6.863, 2.955, 7.353], [2.055, 2.389, 6.678], [5.219, 2.113, 9.119], [1.848, 7.802, 15.25], [10.346, 6.828, 7.537], [1.585, 2.335, 8.237], [8.13, 5.674, 8.631], [3.386, 2.838, 13.622], [7.574, 2.522, 10.828], [6.294, 1.738, 11.523], [6.619, 6.899, 5.728], [0.608, 0.412, 10.824], [10.282, 1.117, 9.608], [5.289, 7.872, 12.342], [3.594, 10.123, 8.15], [2.75, 7.057, 5.89], [9.58, 5.317, 11.68], [5.498, 5.58, 9.8], [7.762, 1.629, 9.489], [6.418, 1.572, 5.15], [9.166, 7.465, 5.296], [8.887, 2.57, 11.775], [3.431, 10.082, 6.544], [10.021, 4.987, 5.785], [7.791, 7.989, 6.01], [2.642, 0.963, 6.18], [6.151, 4.342, 5.176], [6.517, 0.387, 7.495], [3.844, 7.599, 11.683], [9.42, 7.766, 12.589], [3.257, 9.934, 9.756], [4.848, 1.955, 10.691], [9.66, 3.036, 7.706], [7.093, 5.511, 9.91], [9.029, 7.041, 8.457], [10.364, 6.546, 5.926], [6.956, 3.012, 5.72], [6.589, 1.735, 8.38], [8.534, 3.008, 5.323], [9.867, 3.431, 6.131], [1.535, 1.504, 11.608], [5.944, 7.805, 13.854], [7.341, 9.453, 5.457], [5.735, 7.377, 23.477], [8.127, 9.126, 21.47], [2.927, 0.376, 23.425], [2.642, 2.162, 19.335], [5.406, 2.126, 21.666], [9.544, 0.372, 21.955], [5.734, 0.377, 23.478], [2.878, 9.127, 21.468], [0.612, 7.086, 16.85], [9.027, 0.369, 19.874], [1.64, 7.333, 18.66], [-0.053, 0.293, 18.316], [8.156, 5.676, 19.267], [6.878, 9.126, 23.055], [9.321, 7.357, 19.87], [8.087, 9.3, 15.928], [4.293, 7.376, 21.951], [3.913, 9.164, 17.781], [2.715, 9.053, 19.313], [1.423, 0.166, 19.684], [6.834, 7.224, 19.487], [5.406, 5.626, 21.665], [2.877, 2.127, 21.468], [0.485, 0.373, 23.481], [2.877, 5.629, 21.468], [6.517, 2.091, 18.097], [8.175, 3.877, 23.429], [5.456, 3.915, 18.264], [1.63, 5.623, 23.056], [5.734, 3.877, 23.479], [0.155, 9.125, 21.668], [6.358, 9.656, 18.615], [6.88, 5.625, 23.056], [1.63, 2.124, 23.056], [6.858, 3.978, 19.719], [6.879, 2.125, 23.056], [0.485, 3.874, 23.484], [2.925, 3.876, 23.424], [5.636, 3.458, 16.0], [3.937, 7.37, 19.829], [8.127, 2.127, 21.471], [5.089, 0.46, 17.733], [9.329, 10.247, 14.611], [2.927, 7.376, 23.427], [9.542, 7.374, 21.956], [4.294, 3.877, 21.951], [4.032, 0.485, 19.667], [9.538, 5.842, 17.618], [3.333, 5.743, 14.385], [2.748, 5.61, 19.282], [0.155, 5.624, 21.669], [10.111, 10.269, 11.914], [1.357, 1.736, 17.725], [6.987, 7.794, 16.498], [0.154, 2.124, 21.671], [7.979, 8.9, 19.437], [4.067, 3.931, 19.864], [9.083, 9.33, 17.748], [0.486, 7.374, 23.48], [1.631, 9.123, 23.055], [9.542, 3.874, 21.956], [1.44, 5.315, 16.567], [8.176, 7.376, 23.43], [8.176, 0.375, 23.428], [1.5, 2.606, 15.376], [2.114, 0.65, 16.049], [4.294, 0.378, 21.953], [8.083, 2.313, 19.399], [5.405, 9.127, 21.665], [4.05, 5.447, 17.725], [8.127, 5.628, 21.471], [9.613, 7.664, 15.528], [9.371, 3.856, 19.659], [6.904, 0.447, 16.291], [8.111, 0.214, 12.956], [6.937, 9.117, 14.012], [1.646, 0.317, 14.12], [9.25, 1.86, 17.779], [3.949, 2.423, 17.838], [6.784, 5.406, 17.645], [0.327, 8.846, 13.781], [4.585, 7.985, 14.832], [1.744, 2.17, 13.409], [6.71, 6.434, 14.123], [3.336, 4.069, 15.595], [5.375, 7.435, 17.896], [4.008, 0.581, 16.033], [1.595, 3.97, 19.114], [7.178, 2.373, 15.834], [7.384, 1.939, 14.092], [1.123, 9.671, 17.05], [8.538, 3.681, 16.019], [7.962, 5.931, 15.783], [0.058, 3.736, 17.386]]}, "notes_on_the_results": {"known_limit": "Where our DFT code holds a lanthanide's 4f shell in the core, it uses pslibrary's PAW files with an added f projector. That projector was set by agreement with VASP, so a repeat in VASP isn't wholly independent. "}, "run_times": ["melt and quench of 2 cells with the learned potential PET-MAD, 64 runs (166 atoms): 2,088 to 6,981 s each on 4 vCPUs (AMD EPYC, Intel Xeon).", "r²SCAN relaxation in our DFT code, 127 runs (166 atoms): 126 to 1,321 s each on 16 vCPUs (AMD EPYC, Intel Xeon).", "HSE06 single point in our DFT code, 4 runs (166 atoms): 553 to 970 s each on 16 vCPUs (AMD EPYC, Intel Xeon)."]}